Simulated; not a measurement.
{"formula": "Cs2IBr7", "space_group": "I4/mmm", "property": "refractive index and optical absorption", "method": {"name": "r²SCAN+rVV10 by independent particles, moved to HSE06's gap, without excitons, local fields, phonons or spin–orbit coupling", "program": "dft", "known_error": "In our tests on 54 crystals with direct gaps over 1.2 eV, it missed the refractive index measured below the gap by 3% on average, while Abbe numbers were about a quarter too high, and absorption near the edge was often only half the measured."}, "notes": ["Local fields, which are strong in a molecule or a molecular ion, would lower the index most along its bonds, and can halve the birefringence. If p, d or f levels of I form a band edge, spin–orbit coupling mixes them, which can shrink the spread between polarisations.", "The onsets share the error of HSE06's gap. In our tests on 150 semiconductors to which it gave 1 to 4 eV, HSE06 missed the measured gap by 0.3 eV on average, and was up to about 1 eV too narrow in ionic ones.", "Coordinates of k are in the reciprocal axes of the conventional cell.", "The remaining notes are on the crystal's structure and ground state.", "The gap of a halide in r²SCAN+rVV10 is typically 25 to 35% too narrow, by our tests.", "With spin–orbit coupling a gap in r²SCAN+rVV10 is usually too narrow, so it needn't be nearer the real one than the gap without."], "caution": "Some of these results are doubtful; see the notes after them.", "structure": {"cell": {"a": 8.298, "c": 11.741}, "sites": [["Cs", "4d", 0, 0.5, 0.25], ["I", "2a", 0, 0, 0], ["Br", "2b", 0, 0, 0.5], ["Br", "4e", 0, 0, 0.2826], ["Br", "8h", 0.2295, 0.2295, 0]], "relaxed_in": "r²SCAN+rVV10", "starting_structure": "a calculated one from the Alexandria database"}, "values": {"refractive_index_at_long_wavelengths": 2.46, "electronic_permittivity": 6.07, "refractive_index_at_589_nm": 3.34, "refractive_index_at_589_nm_by_polarisation": {"across c": 3.38, "along c": 3.25}, "birefringence_at_long_wavelengths": 0.01, "birefringence_at_589_nm": 0.137, "abbe_number": null, "onset_of_direct_absorption_at_1_per_μm_eV": 2.31, "onset_above_band_gap_eV": 0.0, "onset_of_direct_absorption_at_10_per_μm_eV": 2.38, "direct_absorption_at_589_nm_per_μm": 0, "efficiency_of_an_ideal_solar_cell_0.5_μm_thick_by_direct_absorption_percent": 16.2}, "ground_state": {"method": "r²SCAN+rVV10", "program": "dft", "energy_above_hull_meV_per_atom": 50, "magnetic_order": "none"}, "notes_on_the_results": {"notes": ["Every transition is moved up by 0.49 eV, which makes the least direct gap 2.31 eV, as in HSE06. That is also its band gap.", "The transition across r²SCAN+rVV10's least direct gap, at a point near k = (0.5, 0, 0.37), is allowed: its Kane energy 2|p|²/m is 2.71 eV, as a mean over polarisations (4.1 across c and 0.01 along c).", "Some polarisation reaches 1 per μm at 2.31 eV, and at 2.52 eV all of them do, a spread of 0.20 eV. By axis, it is first reached at 2.31 eV across c and 2.52 eV along c.", "Up to 9 eV, the mean ε₂, smoothed by 0.1 eV, has peaks of 23 at 2.6 eV, 4.8 at 3.9 eV, 0.39 at 5.9 eV and 3.7 at 8.1 eV.", "The mean index rises by 2.5289 from 656 to 486 nm, for an Abbe number of 0.9, which doesn't count, since the crystal absorbs at or near those wavelengths.", "Sunlight (AM1.5G) offers 8.8 mA/cm² above the band gap of 2.31 eV, of which a film 500 nm thick on a mirror, with no reflection at its front, absorbs 8.8. With only the radiative loss of a perfect absorber with that gap, a film's efficiency would be 16.2%.", "Spin–orbit coupling, which is left out, narrows the least direct gap by 0.17 eV, and may move the onsets by as much."]}, "run_times": {"this_property": ["HSE06 single point with band energies (10 atoms, 3×3×3 k-mesh, bands at 3 k-points): 25 s on 16 vCPUs (Intel Xeon).", "r²SCAN+rVV10 single point with independent-particle optics (10 atoms, 75 k-points, 110 bands, k·p interpolation between the k-points): 47 s on 4 vCPUs (Intel Xeon).", "r²SCAN+rVV10 single point with independent-particle optics (10 atoms, 75 k-points, 1 k-point for the optics, 23 empty bands): 39 s on 4 vCPUs (Intel Xeon).", "Together these used 12 vCPU-minutes."]}}